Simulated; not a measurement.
{"formula": "As2S3", "space_group": "P-1", "property": "surface energy and band edges", "of": {"face": "(0 1 1)", "termination": "S, with S at 0.20 Å, As at 0.99 Å, As at 1.16 Å and S at 2.38 Å beneath it as cut"}, "method": {"name": "r²SCAN+rVV10 on a slab, with HSE06 for the band edges that are marked so", "program": "dft", "known_error": "In our tests on ten faces, ionisation energies were on average 0.4 eV off in HSE06 and 0.8 in r²SCAN, and up to 1.1 and 1.7 too low (MgO), and seven faces' affinities 0.3 and 0.4 eV off on average, and up to 0.9 and 1.2; the surface energy is untested."}, "notes": ["Layers, chains or molecules can stay where the learned potential left them, with forces under the limit, so the outer atoms' moves are unsure.", "The cut isn't flat, but goes round some atoms.", "The cut breaks 2.9 As–S (2.26 Å) bonds per nm², for the two new faces together.", "The slab is bare and stoichiometric. A learned potential (PET-OMat) chose its cut and starting positions, from which r²SCAN+rVV10 relaxed it, with its middle held. A reconstruction may have been missed.", "The remaining notes are on the crystal's structure and ground state.", "A real form can lie above another if it is made at high pressure or temperature. DFT can also misrank two forms, as r²SCAN puts rutile above anatase, and hcp Co above bcc.", "The gap in r²SCAN+rVV10 is typically 20 to 30% too narrow, by our tests."], "caution": "Some of these results are doubtful; see the notes after them.", "values": {"surface_energy_J_per_m2": 0.32, "ionisation_energy_eV": 6.13, "electron_affinity_eV": 4.1, "ionisation_energy_hse06_eV": 6.47, "electron_affinity_hse06_eV": 3.83, "gap_at_face_eV": 2.03, "tensile_surface_stress_averaged_over_directions_N_per_m": -0.4, "outer_atoms_move_out_from_slab_middle_A": {"S": -0.92}}, "structure": {"cell": {"a": 5.759, "b": 8.807, "c": 10.266, "alpha": 77.9, "beta": 76.19, "gamma": 89.85}, "sites": [["As", "2i", 0.0648, 0.1369, 0.3318], ["As", "2i", 0.1881, 0.8271, 0.1626], ["As", "2i", 0.3766, 0.6764, 0.8339], ["As", "2i", 0.3911, 0.3616, 0.6723], ["S", "2i", 0.0543, 0.2759, 0.6262], ["S", "2i", 0.0985, 0.0804, 0.1213], ["S", "2i", 0.2475, 0.4236, 0.881], ["S", "2i", 0.2427, 0.3802, 0.2523], ["S", "2i", 0.311, 0.7761, 0.6228], ["S", "2i", 0.4986, 0.1182, 0.7556]], "relaxed_in": "r²SCAN+rVV10", "starting_structure": "a measured one from the Crystallography Open Database", "slab": {"atoms": 60, "thickness_A": 21.8, "surface_cell": {"a": 5.76, "b": 12.04, "gamma": 101.6}}}, "ground_state": {"method": "r²SCAN+rVV10", "program": "dft", "energy_above_hull_meV_per_atom": 6, "magnetic_order": "none"}, "notes_on_the_results": {"notes": ["Relaxing forms new As–S bonds of 2.31 Å in place of severed ones.", "It moves S atoms by up to 1.7 Å, so the values are of a face that has rearranged, and may no longer end as it was cut.", "The surface energy isn't converged with thickness: a thinner slab gives 0.39 J/m².", "The surface stress isn't converged with thickness: a thinner slab gives -0.6 N/m.", "The remaining notes are on the crystal's structure and ground state.", "The crystal lies 6 meV per atom above another structure of this formula, a measured one (COD 9008211) in space group P2_1/c."]}, "run_times": {"this_property": ["The learned potential PET-OMat, first guess at the structure, which DFT may not use (20 atoms): 7 s on 4 vCPUs (AMD EPYC).", "The learned potential PET-OMat, screening and relaxations of candidate slabs, 3 runs (at most 128 atoms): from 93 s (1 face) to 12 min (14 faces) on 16 vCPUs (AMD EPYC), summing to 16 min.", "r²SCAN+rVV10 relaxation in a fixed cell, 9 runs (6 k-points, cell with vacuum): from 15 s (60 atoms, 2 steps) to 52 s (60 atoms, 7 steps) on 16 vCPUs (AMD EPYC), summing to 4.4 min.", "r²SCAN+rVV10 single point, 16 runs: from 5 s (20 atoms, 24 k-points) to 29 s (60 atoms, 8 k-points, cell with vacuum) on 16 vCPUs (AMD EPYC), summing to 4.0 min.", "r²SCAN+rVV10 single point with band energies, 5 runs: from 8 s (20 atoms, 24 k-points, bands at 1 k-point) to 63 s (60 atoms, 12 k-points, bands at 29 k-points, cell with vacuum) on 16 vCPUs (AMD EPYC), summing to 4.0 min.", "r²SCAN+rVV10 single point with band energies (20 atoms, 16 k-points, bands at 1 k-point): 13 s on 4 vCPUs (AMD EPYC).", "HSE06 single point with band energies (20 atoms, 24 k-points, bands at 4 k-points): 30 s on 32 vCPUs (AMD EPYC).", "HSE06 single point, 4 runs (40 atoms, cell with vacuum): from 6.8 min (3 k-points) to 17 min (6 k-points) on 16 vCPUs (AMD EPYC), summing to 56 min.", "Together these used 23 vCPU-hours.", "These runs were for 5 cuts of its faces together."]}}